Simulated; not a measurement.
{"material": "amorphous SiO₂/largely crystalline HfO₂ with an oxide layer of 75% Sr and 25% Y", "family": "dipole layers between amorphous silica and largely crystalline hafnia", "design": {"dopant": "Y", "codopant": "Sr", "share": 75}, "added_cations_1e14_per_cm2": {"Sr": 5.44, "Y": 1.81}, "method": "Learned potentials made this structure. NEP89 quenched the two films, and PET-MAD relaxed them, and then, with every mass set to 25 u, melted the middle of the stack at 5000 K, held it at 3200 K for 4.5 ps, cooled it to 1400 K in 9 ps and then to 100 K, and relaxed it. r²SCAN at 500 eV (PAW, Γ point, dipole correction) then relaxed it for up to 12 steps, towards 0.12 eV/Å. Atoms tagged 0 stayed where the potentials put them, and those tagged 2 moved as one body. The undoped stacks' and crystalline oxides' values were calculated beforehand in the DFT code, with the same PAW files. A threshold shift is the vacuum step of a blank, which is the same stack with a layer of HfO₂, less this stack's.", "check_against_measurements": "This method missed its check: for six elements, differences between mean shifts were 0.32 V off, where 0.25 was allowed and predicting no change gives 0.44. That supports a large change's direction, and not its size. The other quantities are unchecked. Measured with Sr alone, in other stacks: the most negative of five caps of unknown dose (Kirsch et al., Applied Physics Letters, 2008), whose shifts were 0.25 to 0.6 V in size (Sivasubramani et al., VLSI Symposium 2007). Measured with Y alone, in other stacks: −0.14 V for 0.1 nm of its oxide, and −0.22 V for 0.7 nm (Zheng et al., IEEE Transactions on Electron Devices, 2022).", "limits": "There is no silicon channel, gate metal or fixed charge, and the layer was put at the interface by hand. The potentials have no explicit long-range electrostatics. PET-MAD's energies favour large dipoles more than r²SCAN's do, so it probably exaggerates differences between layers. The slab's free faces can set its gap. The melt's height is fixed by an assumed volume for each oxide, which the added thickness mostly repeats.", "note": "This is one small glass. Its step scatters from glass to glass by 0.6 to 1.2 V, depending on the layer, so only the mean of many is a prediction. A state's shares are as the DFT code divides it among the atoms, and another division would give other shares.", "zero_of_the_shifts": "The blank only adds HfO₂ to HfO₂, which should shift nothing, yet its vacuum step lies 0.26 ± 0.05 V from that of the stack with no layer, for an unknown cause. So the zero of these shifts is unsure by about that much, and those from the blank were mostly more negative than the measured ones.", "threshold_shift_of_all_cells_V": {"mean": -1.021, "standard_error": 0.069, "cells": 126, "mean_from_the_stack_with_no_layer": -0.76}, "r2SCAN": {"vacuum_step_hafnia_less_silica_eV": -0.881, "slab_gap_eV": 4.064, "highest_filled_state_shares": {"O": 0.95, "Si": 0.0, "Hf": 0.05, "Y": 0.0, "Sr": 0.0}, "lowest_empty_state_shares": {"O": 0.45, "Si": 0.0, "Hf": 0.55, "Y": 0.0, "Sr": 0.0}, "threshold_shift_V": -0.821, "largest_force_left_eV_per_angstrom": 0.446, "dopants": {"Sr": {"effective_coordination_number": 5.48, "oxygen_bond_angstrom": 2.552, "share_of_its_oxygens_on_Si": 0.65, "share_of_its_oxygens_on_Hf": 0.65}, "Y": {"effective_coordination_number": 5.36, "oxygen_bond_angstrom": 2.257, "share_of_its_oxygens_on_Si": 0.54, "share_of_its_oxygens_on_Hf": 0.77}}, "Si_O_Si_bridges": 38, "oxygens_on_one_Si": 20, "O_O_bonds": 0}, "structure_from_the_learned_potentials": {"cell_angstrom": [10.5, 10.5, 29.0], "elements": "O O O O O Si Si Si Si O Si Si O O O O O O O O Si Si O O Si Si O O O O Si O O Si Si O O Si O O Si Si Si Si O Si O O O O O O Si Si O O O Si O O O O O Si O O O O O Si O O Hf O Hf Hf Hf Hf O O O O O O O O O O O Hf O O O O O O O O O O O O O O Hf Hf Hf O O O O O Hf Hf Hf O O O O O Hf Hf Hf Hf Hf Hf O Hf O Hf Hf O O O O O Hf Hf O O Hf O O O Y Sr O O Sr Sr O Sr O Sr Y O O O O O Sr", "tags": "01101001111001001110010101100011110000111111101110000111000000000011100122111121112121122122212112121221121221212121121212212222112211112122211211111111111111111", "positions_angstrom": [[1.5, 6.109, 8.682], [0.411, 1.633, 11.954], [1.002, 9.687, 11.384], [9.453, 1.032, 5.355], [2.181, 7.405, 12.303], [4.208, 8.184, 6.36], [9.647, 2.476, 6.15], [10.112, 7.76, 14.377], [0.819, 8.093, 11.67], [0.174, 7.613, 10.251], [7.739, 4.875, 9.56], [3.072, 6.487, 8.549], [7.533, 4.379, 8.051], [8.734, 0.743, 14.661], [8.498, 3.562, 5.736], [2.8, 2.696, 7.674], [1.898, 1.253, 9.808], [3.305, 7.867, 15.55], [4.289, 5.577, 12.018], [9.347, 2.106, 7.713], [7.524, 4.675, 6.465], [7.402, 1.131, 13.788], [7.769, 8.031, 7.794], [3.014, 5.224, 14.058], [6.704, 9.218, 7.824], [10.486, 6.602, 9.011], [5.736, 3.172, 12.144], [3.265, 4.152, 5.59], [8.193, 6.123, 6.08], [9.105, 8.671, 5.554], [4.648, 7.97, 16.452], [5.173, 6.52, 17.008], [9.645, 0.505, 9.821], [6.898, 2.469, 11.349], [9.963, 10.041, 5.866], [0.976, 9.902, 5.347], [5.645, 8.907, 6.639], [2.952, 1.328, 8.539], [2.694, 4.963, 17.252], [9.172, 4.346, 16.875], [5.173, 6.431, 10.901], [2.654, 5.707, 12.566], [0.638, 0.674, 10.708], [3.104, 3.465, 16.728], [9.242, 5.617, 9.551], [2.338, 2.895, 6.118], [7.995, 1.831, 12.402], [3.917, 6.771, 9.905], [7.891, 3.573, 10.545], [3.351, 7.867, 7.713], [0.69, 3.065, 5.985], [9.98, 10.101, 7.489], [4.397, 5.188, 6.228], [5.281, 0.135, 10.048], [6.07, 9.313, 9.342], [1.501, 4.938, 11.815], [5.934, 4.643, 6.025], [2.359, 10.478, 5.962], [3.961, 5.355, 7.796], [3.424, 9.337, 5.54], [2.252, 0.192, 7.594], [2.692, 1.472, 5.367], [4.458, 0.77, 8.802], [8.807, 7.499, 6.687], [10.143, 7.243, 7.55], [4.354, 6.725, 5.613], [0.47, 9.125, 14.664], [6.517, 1.209, 10.371], [6.429, 5.691, 10.075], [9.003, 0.622, 8.27], [7.481, 0.161, 7.84], [4.475, 10.214, 11.304], [4.007, 5.171, 23.224], [5.157, 3.42, 23.649], [0.316, 8.57, 19.18], [8.599, 2.585, 15.962], [7.152, 6.788, 16.061], [1.822, 9.004, 16.2], [10.407, 3.43, 23.653], [7.454, 8.483, 17.514], [1.34, 6.975, 20.068], [9.983, 1.376, 16.724], [2.715, 3.427, 23.6], [4.392, 3.239, 15.817], [5.478, 5.171, 21.835], [6.826, 2.324, 14.761], [9.976, 3.49, 14.681], [5.476, 8.673, 21.833], [10.404, 10.428, 23.648], [7.727, 8.653, 19.456], [7.962, 10.427, 23.598], [8.004, 8.677, 21.641], [5.478, 1.674, 21.83], [2.589, 0.2, 15.827], [2.712, 10.424, 23.595], [1.493, 10.134, 20.0], [3.273, 2.356, 17.957], [2.756, 1.679, 21.64], [7.34, 5.631, 17.931], [2.754, 8.678, 21.636], [10.48, 8.696, 17.189], [5.154, 10.423, 23.645], [5.152, 6.921, 23.648], [6.536, 7.076, 20.052], [5.468, 5.861, 18.901], [1.342, 10.429, 22.122], [3.942, 2.382, 19.89], [8.005, 5.175, 21.643], [10.403, 6.926, 23.649], [4.58, 9.06, 17.644], [7.96, 6.93, 23.599], [9.267, 10.058, 19.114], [6.596, 3.423, 22.123], [7.645, 1.684, 19.408], [1.346, 3.43, 22.125], [4.141, 0.454, 19.486], [3.877, 6.967, 19.429], [8.007, 1.679, 21.642], [6.776, 10.403, 20.016], [7.964, 3.427, 23.6], [2.34, 5.356, 19.309], [4.005, 8.672, 23.221], [9.255, 8.676, 23.226], [9.078, 5.12, 18.851], [6.592, 6.923, 22.124], [9.258, 5.176, 23.227], [2.711, 6.928, 23.592], [4.01, 1.673, 23.224], [1.898, 3.426, 20.018], [0.527, 4.748, 16.072], [6.593, 10.424, 22.123], [0.227, 8.678, 21.836], [9.056, 3.164, 19.388], [4.227, 4.392, 19.358], [0.472, 5.258, 18.201], [2.143, 8.58, 18.162], [9.259, 1.678, 23.227], [3.452, 9.068, 19.531], [0.228, 1.682, 21.837], [2.756, 5.173, 21.638], [1.341, 6.927, 22.12], [6.779, 5.412, 14.788], [8.633, 7.902, 15.035], [0.226, 5.177, 21.834], [8.84, 9.904, 16.549], [0.834, 1.306, 14.426], [6.152, 2.888, 19.857], [1.698, 3.093, 15.983], [4.452, 8.883, 13.214], [4.918, 0.894, 16.729], [5.832, 8.242, 15.366], [7.67, 9.138, 11.606], [6.536, 10.35, 13.421], [0.65, 1.693, 18.786], [5.147, 4.254, 13.984], [10.036, 7.786, 12.706], [7.397, 1.455, 17.426], [0.325, 6.438, 14.995], [9.246, 7.212, 19.424], [5.883, 7.601, 11.722], [10.012, 3.808, 12.183]]}, "structure_after_r2SCAN": {"cell_angstrom": [10.5, 10.5, 29.0], "elements": "O O O O O Si Si Si Si O Si Si O O O O O O O O Si Si O O Si Si O O O O Si O O Si Si O O Si O O Si Si Si Si O Si O O O O O O Si Si O O O Si O O O O O Si O O O O O Si O O Hf O Hf Hf Hf Hf O O O O O O O O O O O Hf O O O O O O O O O O O O O O Hf Hf Hf O O O O O Hf Hf Hf O O O O O Hf Hf Hf Hf Hf Hf O Hf O Hf Hf O O O O O Hf Hf O O Hf O O O Y Sr O O Sr Sr O Sr O Sr Y O O O O O Sr", "tags": "01101001111001001110010101100011110000111111101110000111000000000011100122111121112121122122212112121221121221212121121212212222112211112122211211111111111111111", "positions_angstrom": [[1.5, 6.109, 8.682], [0.418, 1.767, 11.864], [1.133, 9.83, 11.302], [9.453, 1.032, 5.355], [2.166, 7.554, 12.234], [4.208, 8.184, 6.36], [9.647, 2.476, 6.15], [10.165, 8.198, 14.18], [0.843, 8.259, 11.532], [0.244, 7.763, 10.128], [7.721, 4.988, 9.537], [3.072, 6.487, 8.549], [7.533, 4.379, 8.051], [8.93, 1.179, 14.451], [8.498, 3.562, 5.736], [2.8, 2.696, 7.674], [1.929, 1.342, 9.799], [3.39, 7.781, 15.452], [4.197, 5.666, 12.147], [9.347, 2.106, 7.713], [7.524, 4.675, 6.465], [7.511, 1.549, 13.761], [7.769, 8.031, 7.794], [2.433, 5.363, 13.997], [6.704, 9.218, 7.824], [10.509, 6.654, 9.003], [5.787, 3.305, 11.985], [3.265, 4.152, 5.59], [8.193, 6.123, 6.08], [9.105, 8.671, 5.554], [4.785, 8.097, 16.202], [5.47, 6.725, 16.777], [9.685, 0.568, 9.791], [6.923, 2.572, 11.166], [9.963, 10.041, 5.866], [0.976, 9.902, 5.347], [5.645, 8.907, 6.639], [2.952, 1.328, 8.539], [3.164, 5.161, 16.952], [9.54, 4.882, 16.422], [5.108, 6.479, 10.952], [2.512, 5.853, 12.454], [0.635, 0.781, 10.647], [3.41, 3.628, 16.485], [9.225, 5.731, 9.555], [2.338, 2.895, 6.118], [7.913, 1.752, 12.183], [3.872, 6.75, 9.934], [7.963, 3.712, 10.523], [3.351, 7.867, 7.713], [0.69, 3.065, 5.985], [9.98, 10.101, 7.489], [4.397, 5.188, 6.228], [5.474, 0.264, 9.963], [6.068, 9.343, 9.322], [1.52, 5.145, 11.458], [5.934, 4.643, 6.025], [2.359, 10.478, 5.962], [3.961, 5.355, 7.796], [3.424, 9.337, 5.54], [2.252, 0.192, 7.594], [2.692, 1.472, 5.367], [4.458, 0.77, 8.802], [8.807, 7.499, 6.687], [10.143, 7.243, 7.55], [4.354, 6.725, 5.613], [0.42, 9.612, 14.41], [6.577, 1.508, 9.992], [6.396, 5.757, 10.123], [9.003, 0.622, 8.27], [7.481, 0.161, 7.84], [4.993, 10.468, 11.434], [4.316, 5.548, 22.873], [5.466, 3.797, 23.298], [0.555, 8.954, 18.863], [8.975, 3.04, 15.728], [7.348, 7.085, 15.827], [1.884, 9.018, 15.833], [10.716, 3.806, 23.302], [7.64, 8.863, 17.173], [1.68, 7.388, 19.701], [10.276, 1.742, 16.446], [3.024, 3.804, 23.248], [4.526, 3.332, 15.372], [5.787, 5.548, 21.484], [7.225, 2.981, 14.486], [10.37, 3.819, 14.369], [5.786, 9.05, 21.481], [10.713, 10.806, 23.296], [7.968, 9.008, 19.108], [8.271, 10.804, 23.247], [8.313, 9.054, 21.29], [5.787, 2.051, 21.479], [2.901, 0.039, 15.153], [3.022, 10.801, 23.244], [1.759, 10.497, 19.671], [3.712, 2.528, 17.673], [3.066, 2.056, 21.289], [7.634, 5.922, 17.64], [3.064, 9.055, 21.284], [10.608, 8.988, 16.9], [5.464, 10.8, 23.294], [5.461, 7.298, 23.296], [6.803, 7.449, 19.714], [5.796, 6.084, 18.688], [1.652, 10.806, 21.771], [4.352, 2.616, 19.597], [8.315, 5.552, 21.292], [10.712, 7.303, 23.298], [4.79, 9.246, 17.336], [8.27, 7.307, 23.247], [9.51, 10.462, 18.769], [6.905, 3.8, 21.772], [8.018, 2.02, 19.046], [1.655, 3.807, 21.773], [4.46, 0.655, 19.279], [4.182, 7.228, 19.067], [8.316, 2.056, 21.291], [7.08, 10.784, 19.67], [8.274, 3.804, 23.248], [2.654, 5.674, 18.974], [4.314, 9.049, 22.87], [9.564, 9.053, 22.875], [9.49, 5.502, 18.392], [6.901, 7.3, 21.772], [9.568, 5.553, 22.876], [3.02, 7.305, 23.24], [4.32, 2.05, 22.872], [2.128, 3.8, 19.667], [1.03, 5.113, 15.584], [6.903, 10.802, 21.772], [0.536, 9.055, 21.485], [9.402, 3.539, 18.909], [4.518, 4.636, 19.126], [0.896, 5.691, 17.764], [2.33, 9.043, 17.763], [9.568, 2.055, 22.876], [3.674, 9.326, 19.182], [0.538, 2.059, 21.485], [3.065, 5.55, 21.287], [1.65, 7.304, 21.768], [7.029, 5.786, 14.459], [8.633, 8.318, 14.676], [0.536, 5.554, 21.483], [9.058, 10.341, 16.291], [1.131, 1.557, 14.214], [6.53, 3.246, 19.522], [1.912, 3.27, 15.963], [4.164, 9.178, 13.169], [5.207, 0.943, 16.267], [5.875, 8.403, 15.028], [7.425, 9.118, 12.442], [6.448, 10.882, 13.959], [1.037, 2.052, 18.423], [5.501, 4.457, 13.801], [10.061, 8.0, 12.545], [7.68, 1.802, 17.079], [0.565, 7.1, 14.937], [9.509, 7.571, 19.067], [5.726, 7.671, 11.784], [10.095, 3.957, 11.942]]}, "run_times": ["melt and quench of 2 cells with the learned potential PET-MAD, 64 runs (161 atoms): 2,506 to 7,075 s each on 4 vCPUs (AMD EPYC, Intel Xeon).", "r²SCAN relaxation, 128 runs (161 atoms): 135 to 1,122 s each on 16 vCPUs (AMD EPYC, Intel Xeon).", "HSE06 single point, 4 runs (161 atoms): 545 to 1,214 s each on 16 vCPUs (AMD EPYC, Intel Xeon)."]}